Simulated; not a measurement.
{"formula": "Ba4TiSb4", "space_group": "P4_2/nmc", "property": "point defect", "of": {"defect": "K on Ba's site"}, "method": {"name": "r²SCAN+rVV10 supercell at one k-point, searched from several starting structures in PBEsol, corrected for its size, and set against HSE06's band edges", "program": "VASP 6.6.1, with our DFT code for the band edges and the permittivity, and pydefect 0.10.1 for the correction", "known_error": "Twenty-four acceptors' levels were 0.26 eV from measured ones on average, and mostly too deep; formation energies were 0.5 eV off for Schottky and Frenkel pairs, nearly all in halides, and a like calculation of neutral oxygen vacancies was 0.8 eV off."}, "notes": ["Charges from +1 to −1 were calculated, in a supercell of 54 atoms whose images lie 10.0 Å apart. There, at one mean-value k-point, away from Γ, VASP relaxed eight defect structures with PBEsol, and then, with r²SCAN+rVV10, the best at each charge that the defect held. A relaxation stops, often at its first step in the second functional, once it is predicted to gain under 4 meV more in the first or 8 meV in the second, and that gain is counted. One that runs out of steps may have up to 50 meV left. The size correction (after Kumagai and Oba) uses a static permittivity of 16.5 to 17.0 by axis.", "The remaining notes are on the crystal's structure and ground state.", "Without spin–orbit coupling, a narrow gap in r²SCAN+rVV10 of a compound of Sb, Te, Hg or Tl can be too wide as well as too narrow.", "With spin–orbit coupling a gap in r²SCAN+rVV10 is usually too narrow, so it needn't be nearer the real one than the gap without."], "caution": "Some of these results are doubtful; see the notes after them.", "values": {"host_band_gap_eV": 1.09, "stable_charges": [0, -1], "transition_levels": [{"charges": "0/-1", "above_valence_band_eV": 0.12, "below_conduction_band_eV": 0.97}], "formation_energy_with_fermi_level_at_valence_band_top_eV": {"+1": 1.1, "0": 0.78, "-1": 0.9}, "formation_energy_with_fermi_level_in_mid_gap_eV": 0.35, "growth_for_these_energies": {"favours_the_defect": "most", "chemical_potentials_from_elements_at_0_K_eV": {"K": -0.73, "Ba": -1.97}, "in_equilibrium_with": ["the phases into which the crystal would decompose, in its place", "solid Ba₅Sb₄ from the Materials Project", "solid K₂Ba₃Sb₄ (structure by analogy)"]}, "unpaired_electrons": {"0": 1, "-1": 0}}, "structure": {"origin_choice": 2, "cell": {"a": 9.975, "c": 7.267}, "sites": [["Ba", "8g", 0.25, 0.0228, 0.5653], ["Ti", "2a", 0.75, 0.25, 0.75], ["Sb", "8g", 0.25, 0.5249, 0.0484]], "relaxed_in": "r²SCAN+rVV10", "starting_structure": "a calculated one from the Alexandria database"}, "ground_state": {"method": "r²SCAN+rVV10", "program": "our DFT code", "energy_above_hull_meV_per_atom": 17, "magnetic_order": "none"}, "notes_on_the_results": {"notes": ["Aligned by the mean electrostatic potential, HSE06's valence-band top lies 0.16 eV below r²SCAN+rVV10's, and its conduction-band bottom 0.13 eV above r²SCAN+rVV10's, whose gap is 0.79 eV with the supercell's settings. These values leave out spin–orbit coupling, which narrows the ground state's gap by 0.15 eV. Unless it is said below, a deep level stays put while those edges move, so its depth changes by that edge's shift.", "No positive state was found to be stable in the gap (though the crossing (+1/0) lies only 0.33 eV inside the valence band).", "At a charge of −1, it has 1 Ti at 3.53 Å, 6 Sb at 3.57 to 3.88 Å and 6 Ba at 4.46 to 4.79 Å, where Ba had 6 Sb at 3.54 to 3.79 Å, 1 Ti at 3.56 Å and 6 Ba at 4.53 to 4.84 Å. At a charge of 0, with one unpaired electron and 58% of the atoms' spin on two Ti and five Sb, it has 1 Ti at 3.54 Å, 6 Sb at 3.56 to 3.88 Å and 7 Ba at 4.47 to 4.82 Å, where Ba had 6 Sb at 3.54 to 3.79 Å, 1 Ti at 3.56 Å and 7 Ba at 4.53 to 4.84 Å.", "These energies put the crystal 17 meV per atom above its competing phases of other formulas, which is within the functional's error, so it is taken as level with them, which narrows the chemical potentials' range or fixes them.", "With the Fermi level less than 0.19 eV below the conduction-band bottom its energy is below zero, so it would form until it had pushed the Fermi level back.", "At a charge of +1, where it isn't stable, the last carriers may be the band's own, which only so small a cell holds near the defect. Only the nearest neighbours are listed, so longer bonds may be left out.", "The remaining notes are on the crystal's structure and ground state.", "Another structure of this formula, one built by analogy with a form of Ba₄TiAs₄, in space group P-43n, lies 17 meV per atom below the crystal."]}, "run_times": {"this_property": ["Our DFT code, r²SCAN single point, 2 runs (18 atoms): 16 s (16 k-points) and 27 s (54 k-points) on 4 vCPUs (AMD EPYC).", "Our DFT code, r²SCAN single point with band energies, 3 runs (18 atoms, 54 k-points): from 12 s (bands at 9 k-points) to 19 s (bands at 38 k-points) on 16 vCPUs (AMD EPYC), summing to 43 s.", "Our DFT code, HSE06 single point with band energies (18 atoms, 36 k-points, bands at 5 k-points): 5.9 min on 32 vCPUs (Intel Xeon).", "Our DFT code, r²SCAN single point with band energies (18 atoms, 36 k-points, bands at 4 k-points): 32 s on 4 vCPUs (Intel Xeon).", "Our DFT code, r²SCAN DFPT Γ-point phonons, permittivity and Born charges with their ground state (18 atoms, 54 k-points, further k-points of its own for the field's response): 1.8 min on 16 vCPUs (AMD EPYC).", "pydefect, finite-size charge corrections, 13 runs: 2 to 3 s each on 4 vCPUs, summing to 31 s.", "Its runs, timed or not, include those on the perfect crystal, and any on an element, but not those behind its hull of competing phases."]}}